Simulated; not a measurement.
{"formula": "Rb3FeO3", "space_group": "C2/m", "property": "lattice thermal conductivity", "of": {"temperature_K": 600}, "method": {"name": "the phonons' Boltzmann equation with three-phonon, four-phonon and isotope scattering but none by spins, and wave-like tunnelling between branches, on forces from r²SCAN+U", "program": "The DFT code, phono3py 4.13 and FourPhonon 1.3, with our own scripts for the force constants", "known_error": "In our tests near 300 K, some in PBEsol, crystals that were too anharmonic for this method or had imaginary modes came out at 0.3 to 4 times the measured value."}, "notes": ["The crystal is taken as perfectly ordered, and any mixing of its elements on one kind of site, as in a solid solution, would usually lower the conductivity, and greatly if their masses differ widely.", "The forces are those of the antiferromagnetic state that was calculated, at 0 K. Heat that the spins carry is left out, and so is their scattering of phonons. That scattering would lower the lattice's part, above all where the spins are disordered. In our test at 300 K, MnF₂, MnO and MnTe, and NiO and Fe₂O₃ with a U, came out at 0.7 to 1.4 times their measured conductivities, but Cr₂O₃ at 3.4 times.", "An element's sites are numbered in the order in which the structure lists them.", "Wavevectors q are in the reciprocal axes of the conventional cell. After ≡ comes the shortest equivalent one.", "The remaining notes are on the crystal's structure and ground state.", "In our tests on oxides, the gap in r²SCAN with a U missed measured ones by 0.5 eV on average, and was about as often too wide as too narrow.", "r²SCAN+U can choose the wrong magnetic order, or give one to a crystal that really has none."], "caution": "Some of these results are doubtful; see the notes after them.", "values": {"conductivity_W_per_m_K": null}, "structure": {"cell": {"a": 7.442, "b": 11.499, "c": 6.794, "beta": 103.62}, "sites": [["Rb", "4g", 0, 0.1899, 0], ["Rb", "4h", 0, 0.2632, 0.5], ["Rb", "4i", 0.3725, 0, 0.1524], ["Fe", "4i", 0.1643, 0, 0.6449], ["O", "4i", 0.0965, 0, 0.3481], ["O", "8j", 0.2144, 0.3672, 0.2351]], "relaxed_in": "r²SCAN+U (U = 2.5 eV on Fe)", "starting_structure": "a calculated one from the Materials Project"}, "ground_state": {"method": "r²SCAN+U", "program": "dft", "energy_above_hull_meV_per_atom": 0, "magnetic_order": "antiferromagnetic"}, "notes_on_the_results": {"notes": ["The conductivity isn't settled, since in displacements as large as thermal motion's at 600 K the cubic forces are 31.2% of the harmonic ones, and we trust force constants of the lattice at rest only up to 30%. The fitted force constants give no imaginary phonon.", "Its phonons' widths are on average 15.6% of their frequencies, counting none as over 100%, where we trust this perturbation theory only up to 8%. Without four-phonon scattering, whose calculated rates are unsure once they are so high, the mean width would be 10.1%. The solution itself came to 0.63 W/(m K), as a mean over directions. That and the figures below may be far off, and count as no values. In our tests, crystals that were too anharmonic mostly came out at 0.4 to 0.9 times their measured conductivities, but CuI at 4 times. The force constants were fitted to the forces in 100 randomly displaced supercells, with Born charges found by perturbation theory with PBEsol+U, on the crystal as relaxed in that, with a U of 3.5 eV on Fe.", "By direction, the solution came to 0.73 W/(m K) along a, 0.52 along b and 0.60 along c, and its principal values are 0.52, 0.58 and 0.79. The lowest lies along b.", "The heat capacity is 1.98 MJ/(m³ K). In displacements as large as classical thermal motion's, the cubic forces are 31% of the harmonic ones. The strongest bonds set that figure, which says little of a loosely held atom. Over all the modes, most of which carry little heat, the phonons' widths are on average 15.6% of their frequencies, and would be 10.1% without four-phonon scattering. Four-phonon collisions make 28% of the scattering of those that carry the heat.", "Half of the heat is carried by phonons below 37 cm⁻¹, and nine tenths below 293, in a spectrum that reaches 642 and whose widest gap runs from 399 to 465. Half is carried by free paths of over 2.6 nm, in modes that hold 1.1% of the heat capacity. Half is carried by phonons that are faster than 1.9 km/s, and half by those that live longer than 1.3 ps. These medians follow whichever modes still carry the heat, so more scattering can raise them.", "By frequency, in steps of 100 cm⁻¹ from zero, the shares of the heat are 79, 8, 4, 1, 2 and 4%, with 2% above 600. By branch, counted from the lowest at each wavevector, the first 6 carry 20, 24, 18, 3, 3 and 2%, and the other 36 together 30%.", "These are the 8 modes with the largest shares of the heat on this mesh of 630 wavevectors, each with its number of equivalent wavevectors, its frequency, speed and lifetime, and their joint share: branch 3 at q = (0, 1/5, 0), ×2, 21 cm⁻¹, 3.6 km/s, 8.7 ps, 3.1%; branch 2 at q = (0, 0, 1/9), ×2, 13 cm⁻¹, 2.5 km/s, 15 ps, 2.5%; branch 3 at q = (1/7, 0, 0), ×2, 27 cm⁻¹, 4.0 km/s, 4.8 ps, 2.5%; branch 3 at q = (0, 0, 1/9), ×2, 20 cm⁻¹, 3.6 km/s, 7.0 ps, 2.4%; branch 1 at q = (0, 1/5, 1/9), ×4, 16 cm⁻¹, 2.7 km/s, 6.4 ps, 2.2%; branch 2 at q = (1/7, 0, 0), ×2, 16 cm⁻¹, 2.4 km/s, 10 ps, 1.8%; branch 2 at q = (0, 1/5, 1/9), ×4, 16 cm⁻¹, 2.0 km/s, 9.4 ps, 1.7%; branch 3 at q = (0, 1/5, 1/9), ×4, 29 cm⁻¹, 3.5 km/s, 2.6 ps, 1.5%. The modes nearest Γ also stand for the longer waves that the mesh misses, so their shares, and those of the lowest frequencies, depend on the mesh. The four-phonon rates are sampled at random, so the lifetime and share of a mode that is scattered mostly that way can be far off.", "It would be 22% higher without four-phonon scattering, the same with one isotope of each element, and the same by relaxation times, which treat every collision as resisting the flow. Tunnelling between modes gives 53% of it, or 0.33 W/(m K), which is left out of the shares of the heat above. Our own correction for the longest sound waves, which phono3py's mesh samples poorly, gives 6% of the conductivity. In grains of 100 nm, whose walls scatter every phonon, it is 0.61 W/(m K), or 97% as much. That includes 0.33 W/(m K) of tunnelling, which was calculated again with the walls' scattering added to the modes' widths. Of the heat in those grains, tunnelling aside, half is carried below 39 cm⁻¹ and nine tenths below 307, and the lowest three branches carry 59%. With tunnelling, the conductivity within such a grain is 0.71 W/(m K) along a, 0.50 along b and 0.57 along c. Tunnelling isn't calculated again for the mean values without four-phonon scattering and with one isotope of each element, but is held at 0.33 W/(m K).", "By the fitted force constants, the lowest optical mode at Γ is 44 cm⁻¹, with 99% of its kinetic energy on Rb (59% on Rb3 and 23% on Rb1); and the lowest mode of the waves that double the cell, at the zone-boundary point q = (1, 0, 0) ≡ (0, 1, 0), is 10 cm⁻¹, with 80% of its kinetic energy on Rb (51% on Rb2 and 18% on Rb3) and 18% on O (12% on O2). Under 40 cm⁻¹ the fit can be off by tens of cm⁻¹, and can hide a weak instability. A mode can be low because its atoms are heavy, so these shares needn't show which atom is held most loosely.", "At 600 K its phonons are strongly damped. Heat then also shifts their frequencies, which is left out, and can change the value by a third or more.", "In its harmonic spectrum, by frozen waves, a mode at Γ or on the zone's boundary is too soft, beside the calculation's noise, to be sure of its frequency or that it's real."]}, "run_times": {"this_property": ["Drawing of randomly displaced supercells: 1 s on 4 vCPUs (AMD EPYC).", "r²SCAN+U single point, 104 runs (spin-polarised): from 9 s (42 atoms, 4 k-points) to 50 s (70 atoms, 2×2×2 k-mesh) on 16 vCPUs (AMD EPYC), summing to 32 min.", "PBEsol+U single point, 2 runs (14 atoms, spin-polarised): 23 s (36 k-points) and 65 s (150 k-points) on 4 vCPUs (Intel Xeon 6975P-C).", "PBEsol+U relaxation (14 atoms, 36 k-points, spin-polarised, 5 steps): 24 s on 4 vCPUs (Intel Xeon 6975P-C).", "PBEsol+U single point with band energies, 2 runs (14 atoms, 150 k-points, spin-polarised): 25 s (bands at 5 k-points) and 4.0 min (bands at 64 k-points) on 4 vCPUs (AMD EPYC).", "PBEsol+U DFPT permittivity and Born charges with their ground state (14 atoms, 60 k-points, further k-points of its own for the field's response, spin-polarised): 6 s on one H100 GPU.", "phono3py and FourPhonon, phonon Boltzmann transport with three-phonon scattering and randomly sampled four-phonon processes, after a fit of force constants to given forces (14 atoms, 630 three-phonon q-points): 6.7 min on 16 vCPUs (AMD EPYC).", "Together these used 11 vCPU-hours and 6 s of an H100."]}}